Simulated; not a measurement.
{"formula": "Cr2RhIr", "space_group": "Cmmm", "property": "magnetic ground state among collinear orders", "method": {"name": "r²SCAN", "program": "dft", "known_error": "On metals of V to Ni other than oxides and halides in our tests, it told rightly whether a magnet has a net moment or is an antiferromagnet in 82 of 96, made strong magnets' net moments 14% too large on average, and gave moments to 13 of 22 that have no magnetic order. Its competing phases and elements may have used any of our builds. Put on one zero, their energies agreed within 0.13 meV per atom in nine of ten, but about one magnetic run in fifty ended in another state."}, "notes": ["The moments are spins alone, and a site's is that within a sphere whose radius is about 0.4 of its atom's shortest bond.", "The values with spin–orbit coupling rest on a further run, with no atom moved and the spins started along c. All the others leave it out.", "r²SCAN puts the magnetic metals Cr, Fe and Co too low in energy beside many of their compounds, so one that has been made can seem unstable, most of all where that element is among its competing phases.", "Plain r²SCAN's moments in the antiferromagnetic metals that we tested were about right where the measured ones are large, but 1 to 2 μB too high where those are about 2 μB or less. Plain r²SCAN also gives moments, small or large, to many metals that have no magnetic order.", "r²SCAN's large moments on Cr made several metals' volumes over 5% too large in our tests."], "caution": "Some of these results are doubtful; see the notes after them.", "structure": {"cell": {"a": 5.439, "b": 7.368, "c": 2.718}, "sites": [["Cr", "4e", 0.25, 0.25, 0], ["Rh", "2c", 0.5, 0, 0.5], ["Ir", "2d", 0, 0, 0.5]], "relaxed_in": "r²SCAN", "starting_structure": "a calculated one from the Alexandria database"}, "values": {"magnetic_order": "antiferromagnetic", "kind_of_order_is_decided_in_this_method": true, "net_moment_μB_per_formula_unit": 0.0, "site_moments_μB": {"Cr": [2.79, -2.79]}, "with_spin_orbit": {"sizes_of_spin_moments_μB": {"Cr": 2.77}}, "without_it_on_the_same_k_points": {"sizes_of_spin_moments_μB": {"Cr": 2.78}}, "list_of_orders": [{"order": "the ground state's order (spins opposed in all of the Cr–Cr pairs at 2.72 Å and none at 3.68 Å)", "energy_meV_per_magnetic_atom": -300}, {"order": "spins opposed in half of the Cr–Cr pairs at 2.72 Å and all at 3.68 Å", "energy_meV_per_magnetic_atom": -220}, {"order": "spins opposed in all of the Cr–Cr pairs at 2.72 Å and all at 3.68 Å", "energy_meV_per_magnetic_atom": -197}, {"order": "spins opposed in half of the Cr–Cr pairs at 2.72 Å and none at 3.68 Å", "energy_meV_per_magnetic_atom": -61}, {"order": "parallel spins", "energy_meV_per_magnetic_atom": 0}]}, "ground_state": {"method": "r²SCAN", "program": "dft", "energy_above_hull_meV_per_atom": 9}, "notes_on_the_results": {"notes": ["By their coarse meshes of k-points, the list's energies can be several meV off.", "Spins are opposed in all of the Cr–Cr pairs at 2.72 Å and in none at 3.68 Å.", "This is the lowest state found from 17 collinear starts. The list's distances and energies, per Cr, are from rougher runs with fewer k-points, on one structure close to the final one. With the two compared states relaxed and with the full k-points, this state lies 242 meV per Cr below parallel spins."]}}